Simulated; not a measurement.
{"formula": "Cs2CaCrBr6", "space_group": "C2/m", "property": "refractive index and optical absorption", "method": {"name": "r²SCAN+U+rVV10 by independent particles, moved to HSE06's gap, without excitons, local fields, phonons or spin–orbit coupling", "program": "dft", "known_error": "We have no test on magnets, and in our tests on 54 other crystals with direct gaps over 1.2 eV, it missed the refractive index measured below the gap by 3% on average."}, "notes": ["The onsets share the error of HSE06's gap. In our tests on 44 magnetic insulators of 3d metals, HSE06 missed the measured gap, mostly an edge of absorption, by 0.7 eV on average, and was usually too wide.", "The remaining notes are on the crystal's structure and ground state.", "In our tests on five chlorides and bromides, the gap in r²SCAN with a U was up to 1.5 eV too narrow.", "r²SCAN+U+rVV10 can choose the wrong magnetic order, or give one to a crystal that really has none.", "With a U, an order of the d orbitals can distort a crystal far more than it really does."], "caution": "Some of these results are doubtful; see the notes after them.", "structure": {"cell": {"a": 13.382, "b": 7.496, "c": 6.8, "beta": 92.24}, "sites": [["Cs", "4i", 0.3255, 0, 0.2678], ["Ca", "2a", 0, 0, 0], ["Cr", "2c", 0, 0, 0.5], ["Br", "4i", 0.1759, 0, 0.7801], ["Br", "8j", 0.0777, 0.245, 0.2884]], "relaxed_in": "r²SCAN+U+rVV10 (U = 1 eV on Cr)", "starting_structure": "a calculated one from the Alexandria database"}, "values": {"refractive_index_at_long_wavelengths": 1.75, "electronic_permittivity": 3.06, "refractive_index_at_589_nm": 1.78, "refractive_index_at_589_nm_by_polarisation": {"at 36° from a": 1.77, "along b": 1.78, "at 34° from c": 1.79}, "birefringence_at_long_wavelengths": 0.027, "birefringence_at_589_nm": 0.029, "abbe_number": 29, "onset_of_direct_absorption_at_1_per_μm_eV": 2.96, "onset_above_band_gap_eV": 0.07, "onset_of_direct_absorption_at_10_per_μm_eV": 6.27, "direct_absorption_at_589_nm_per_μm": 0, "efficiency_of_an_ideal_solar_cell_0.5_μm_thick_by_direct_absorption_percent": 2.3}, "ground_state": {"method": "r²SCAN+U+rVV10", "program": "dft", "energy_above_hull_meV_per_atom": 16, "magnetic_order": "antiferromagnetic", "kind_of_order_is_decided_in_this_method": false}, "notes_on_the_results": {"notes": ["Every transition is moved up by 1.54 eV, which makes the least direct gap 2.96 eV, as in HSE06. The band gap in HSE06 is 2.89 eV, and without phonons nothing is absorbed between the two.", "The transition across r²SCAN+U+rVV10's least direct gap is weak: its Kane energy 2|p|²/m is 0.07 eV, as a mean over polarisations. No transition at that point up to 3.0 eV higher has a mean Kane energy of 1 eV.", "Some polarisation reaches 1 per μm at 2.96 eV, but from 3.30 to 4.70 eV none does, and only at 4.81 eV do they all. The first polarisation lies along a and the last at 42° from c, 53° apart. In between, the strongest absorption falls back to 0.00 per μm, at 3.52 eV.", "Up to 10 eV, the mean ε₂, smoothed by 0.1 eV, has a peak of 3.9 at 8.3 eV.", "Sunlight (AM1.5G) offers 2.5 mA/cm² above the band gap of 2.89 eV, of which a film 500 nm thick on a mirror, with no reflection at its front, absorbs 1.0 by direct transitions. With only the radiative loss of a perfect absorber with that gap, a film's efficiency would be 2.3%. That is as uncertain as the absorption near the edge.", "The shift exceeds the gap that it corrects, so the strength of the absorption near the edge is uncertain. Where that absorption is strong, the index is uncertain too, even at long wavelengths. In a magnet one shift for all transitions is crude, and those within an ion's own shell, which colour many such crystals, are missing.", "A weaker band lies below the main absorption, and the onset at 1 per μm may be either's.", "The remaining notes are on the crystal's structure and ground state.", "The crystal's relaxation began in space group P-3m1 with 10 atoms in the primitive cell, and didn't keep that symmetry.", "The magnetic order is undecided, since the lowest states are too close to rank with confidence."]}, "run_times": {"this_property": ["HSE06 single point with band energies (20 atoms, 16 k-points, bands at 5 k-points, spin-polarised): 74 s on 32 vCPUs (Intel Xeon).", "r²SCAN+U+rVV10 single point with independent-particle optics (20 atoms, 60 k-points, 30-point k-mesh for the optics, 221 bands, k·p interpolation between the k-points, spin-polarised): 2.0 min on 16 vCPUs (Intel Xeon).", "r²SCAN+U+rVV10 single point with independent-particle optics (20 atoms, 60 k-points, 1 k-point for the optics, 54 empty bands, spin-polarised): 90 s on 16 vCPUs (Intel Xeon).", "Together these used 96 vCPU-minutes."]}}